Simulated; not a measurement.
{"material": "amorphous SiO₂/largely crystalline HfO₂ with an oxide layer of 50% In and 50% U", "family": "dipole layers between amorphous silica and largely crystalline hafnia", "design": {"dopant": "U", "codopant": "In", "share": 50}, "added_cations_1e14_per_cm2": {"In": 3.63, "U": 3.63}, "method": "Learned potentials made this structure. NEP89 quenched the two films, and PET-MAD relaxed them, and then, with every mass set to 25 u, melted the middle of the stack at 5000 K, held it at 3200 K for 4.5 ps, cooled it to 1400 K in 9 ps and then to 100 K, and relaxed it. r²SCAN at 500 eV (PAW, Γ point, dipole correction) then relaxed it for up to 12 steps, towards 0.12 eV/Å. Atoms tagged 0 stayed where the potentials put them, and those tagged 2 moved as one body. The undoped stacks' and crystalline oxides' values were calculated beforehand in the DFT code, with the same PAW files. A threshold shift is the vacuum step of a blank, which is the same stack with a layer of HfO₂, less this stack's.", "check_against_measurements": "This method missed its check: for six elements, differences between mean shifts were 0.32 V off, where 0.25 was allowed and predicting no change gives 0.44. That supports a large change's direction, and not its size. The other quantities are unchecked. No measured shift was compared for In. No measured shift was compared for U.", "limits": "There is no silicon channel, gate metal or fixed charge, and the layer was put at the interface by hand. The potentials have no explicit long-range electrostatics. PET-MAD's energies favour large dipoles more than r²SCAN's do, so it probably exaggerates differences between layers. The slab's free faces can set its gap. The melt's height is fixed by an assumed volume for each oxide, which the added thickness mostly repeats.", "note": "This is one small glass. Its step scatters from glass to glass by 0.6 to 1.2 V, depending on the layer, so only the mean of many is a prediction. A state's shares are as the DFT code divides it among the atoms, and another division would give other shares.", "zero_of_the_shifts": "The blank only adds HfO₂ to HfO₂, which should shift nothing, yet its vacuum step lies 0.26 ± 0.05 V from that of the stack with no layer, for an unknown cause. So the zero of these shifts is unsure by about that much, and those from the blank were mostly more negative than the measured ones. This layer's mean shift is negative from the blank and positive from the stack with no layer, so the calculation doesn't show which way it moves a threshold.", "threshold_shift_of_all_cells_V": {"mean": -0.14, "standard_error": 0.062, "cells": 125, "mean_from_the_stack_with_no_layer": 0.115}, "r2SCAN": {"vacuum_step_hafnia_less_silica_eV": 0.657, "slab_gap_eV": 1.317, "highest_filled_state_shares": {"O": 0.92, "Si": 0.0, "Hf": 0.06, "In": 0.02, "U": 0.0}, "lowest_empty_state_shares": {"O": 0.11, "Si": 0.0, "Hf": 0.0, "In": 0.0, "U": 0.89}, "threshold_shift_V": -1.111, "largest_force_left_eV_per_angstrom": 0.093, "dopants": {"In": {"effective_coordination_number": 4.28, "oxygen_bond_angstrom": 2.09, "share_of_its_oxygens_on_Si": 0.44, "share_of_its_oxygens_on_Hf": 0.38}, "U": {"effective_coordination_number": 4.33, "oxygen_bond_angstrom": 2.005, "share_of_its_oxygens_on_Si": 0.11, "share_of_its_oxygens_on_Hf": 0.61}}, "Si_O_Si_bridges": 40, "oxygens_on_one_Si": 15, "O_O_bonds": 0}, "structure_from_the_learned_potentials": {"cell_angstrom": [10.5, 10.5, 30.0], "elements": "O O Si Si Si O O O Si O O Si O O Si O Si O Si Si O O O O O Si O Si O O O O Si O Si Si O O Si O O O O Si O O O O O O Si O O Si O O O O O O Si O Si O Si Si O O O Si Si O O O O O O O Hf O O Hf O Hf O Hf Hf O Hf O Hf Hf O O Hf O O O Hf O O O O O O Hf O O Hf O O Hf O O Hf O Hf O Hf O Hf Hf Hf O Hf O Hf O O O Hf O O O O O O O O O Hf O O Hf In O O U O In U O O O O O O O O U O In O O O In O O U O", "tags": "11100011100110011011101000011110000000100010011110101111001111101011100022111121112122111221121122212221122111211111211112212211121212112211111211111111111111111111111111", "positions_angstrom": [[5.364, 9.267, 10.631], [9.778, 0.857, 10.452], [0.622, 6.474, 10.82], [5.177, 0.056, 6.868], [10.236, 8.836, 7.254], [8.065, 0.122, 8.567], [1.182, 4.97, 17.071], [2.79, 9.08, 12.943], [3.01, 1.042, 16.659], [1.141, 4.42, 7.647], [4.697, 5.555, 5.687], [2.927, 4.913, 13.627], [10.196, 0.126, 15.668], [2.021, 5.082, 5.283], [1.091, 3.98, 6.081], [1.346, 7.826, 11.262], [3.64, 7.696, 13.29], [6.965, 6.523, 6.831], [9.151, 10.143, 9.657], [5.049, 5.138, 9.512], [1.009, 6.369, 9.25], [5.476, 10.496, 8.431], [8.068, 6.903, 9.181], [4.266, 1.364, 6.469], [8.49, 2.088, 6.838], [3.159, 6.142, 5.813], [2.283, 10.496, 5.497], [5.435, 0.279, 10.0], [1.082, 4.952, 11.314], [1.942, 2.562, 10.276], [5.118, 6.746, 9.597], [9.384, 10.019, 6.458], [2.674, 8.983, 6.011], [4.204, 9.258, 6.588], [2.622, 1.268, 6.481], [8.585, 3.684, 6.494], [8.774, 4.814, 7.675], [2.877, 6.382, 7.4], [2.479, 1.092, 9.695], [6.706, 0.15, 6.262], [2.934, 7.616, 5.129], [1.292, 8.655, 6.842], [1.904, 10.326, 10.56], [8.154, 0.487, 6.989], [1.854, 2.555, 5.902], [8.56, 9.057, 10.736], [3.177, 4.797, 9.589], [3.392, 2.411, 15.926], [8.518, 3.063, 12.401], [9.471, 7.399, 7.061], [6.699, 1.349, 14.362], [7.084, 4.106, 5.904], [6.946, 7.225, 11.46], [2.349, 3.963, 10.941], [5.623, 4.301, 10.691], [4.43, 7.251, 11.969], [10.009, 3.853, 5.648], [5.543, 4.683, 8.051], [0.42, 9.856, 12.785], [9.57, 6.583, 11.24], [8.321, 7.46, 10.672], [9.926, 3.423, 19.254], [1.603, 9.329, 11.808], [2.164, 1.002, 8.041], [5.496, 7.695, 10.892], [2.068, 5.464, 8.464], [9.083, 5.094, 14.474], [4.032, 1.13, 10.122], [4.259, 0.836, 17.818], [8.352, 6.4, 7.693], [6.032, 5.204, 6.577], [10.206, 9.215, 8.834], [9.36, 3.33, 23.226], [1.854, 10.191, 22.608], [10.025, 1.79, 21.305], [4.1, 4.801, 14.714], [7.307, 2.751, 15.075], [7.215, 1.448, 21.047], [3.296, 8.591, 23.056], [10.173, 5.161, 21.311], [4.978, 3.363, 20.124], [8.729, 8.921, 19.358], [9.938, 8.674, 24.871], [6.021, 3.474, 22.06], [1.884, 1.596, 24.532], [3.065, 1.554, 22.87], [5.875, 9.954, 17.177], [4.98, 5.654, 21.733], [2.958, 4.259, 16.335], [4.113, 3.373, 23.022], [8.671, 1.411, 23.022], [0.634, 0.107, 20.865], [7.677, 4.415, 21.233], [6.795, 4.747, 23.767], [5.969, 10.46, 21.922], [7.304, 4.0, 18.591], [9.75, 7.024, 22.985], [7.197, 7.737, 24.797], [5.922, 6.611, 23.846], [9.882, 0.302, 19.109], [9.865, 10.166, 22.731], [1.489, 3.546, 22.733], [1.965, 8.642, 24.686], [6.756, 2.171, 23.282], [4.508, 1.271, 21.24], [0.611, 6.917, 24.446], [1.708, 6.806, 22.747], [2.017, 1.794, 21.051], [6.148, 7.481, 20.787], [2.06, 7.301, 18.894], [1.877, 5.021, 24.755], [10.227, 1.363, 17.066], [0.432, 2.21, 13.124], [8.305, 1.945, 17.462], [8.698, 5.139, 19.567], [7.779, 7.032, 19.559], [8.704, 5.234, 22.987], [2.374, 5.198, 20.952], [0.881, 3.538, 20.679], [3.11, 6.547, 16.363], [1.086, 6.935, 20.733], [3.008, 5.167, 23.047], [0.496, 3.379, 24.427], [9.855, 8.311, 17.699], [8.367, 8.534, 23.392], [9.88, 1.414, 24.714], [3.487, 8.686, 19.301], [9.987, 3.0, 15.849], [6.506, 5.359, 16.065], [7.364, 10.327, 23.39], [3.516, 1.751, 19.582], [9.901, 5.205, 24.767], [2.913, 8.068, 21.167], [5.381, 8.382, 22.609], [7.392, 6.86, 22.384], [4.877, 6.836, 19.279], [3.926, 6.757, 24.108], [4.292, 0.015, 23.294], [2.483, 3.471, 19.211], [7.635, 9.087, 21.147], [4.015, 4.992, 19.674], [7.362, 10.006, 18.421], [1.628, 4.325, 14.406], [0.672, 10.264, 24.32], [1.159, 9.538, 14.804], [4.326, 4.759, 17.671], [1.695, 1.405, 17.568], [0.426, 6.758, 17.234], [6.507, 8.017, 16.578], [8.407, 1.915, 19.538], [7.864, 3.96, 16.59], [7.897, 0.5, 13.7], [2.813, 10.293, 15.7], [4.59, 7.858, 14.541], [2.403, 10.331, 19.654], [6.074, 0.459, 15.554], [3.256, 4.045, 12.247], [0.761, 7.622, 15.466], [4.268, 8.726, 17.425], [10.026, 3.7, 13.792], [6.616, 1.144, 10.595], [6.53, 2.818, 11.756], [5.623, 1.924, 13.318], [2.567, 6.47, 13.348], [0.001, 8.659, 20.561], [9.36, 0.849, 12.42], [8.963, 5.467, 17.36], [5.234, 9.295, 20.217], [4.967, 6.861, 16.455], [10.429, 6.212, 19.203]]}, "structure_after_r2SCAN": {"cell_angstrom": [10.5, 10.5, 30.0], "elements": "O O Si Si Si O O O Si O O Si O O Si O Si O Si Si O O O O O Si O Si O O O O Si O Si Si O O Si O O O O Si O O O O O O Si O O Si O O O O O O Si O Si O Si Si O O O Si Si O O O O O O O Hf O O Hf O Hf O Hf Hf O Hf O Hf Hf O O Hf O O O Hf O O O O O O Hf O O Hf O O Hf O O Hf O Hf O Hf O Hf Hf Hf O Hf O Hf O O O Hf O O O O O O O O O Hf O O Hf In O O U O In U O O O O O O O O U O In O O O In O O U O", "tags": "11100011100110011011101000011110000000100010011110101111001111101011100022111121112122111221121122212221122111211111211112212211121212112211111211111111111111111111111111", "positions_angstrom": [[5.227, 9.161, 10.598], [9.711, 0.817, 10.523], [0.576, 6.505, 10.768], [5.177, 0.056, 6.868], [10.236, 8.836, 7.254], [8.065, 0.122, 8.567], [0.608, 5.047, 17.053], [2.696, 9.083, 12.949], [2.426, 1.041, 16.817], [1.141, 4.42, 7.647], [4.697, 5.555, 5.687], [2.546, 4.908, 13.653], [9.658, 0.071, 16.01], [2.021, 5.082, 5.283], [1.091, 3.98, 6.081], [1.233, 7.878, 11.242], [3.444, 7.683, 13.381], [6.965, 6.523, 6.831], [9.132, 10.12, 9.664], [4.99, 5.057, 9.525], [1.03, 6.433, 9.205], [5.476, 10.496, 8.431], [7.997, 6.905, 9.16], [4.266, 1.364, 6.469], [8.49, 2.088, 6.838], [3.159, 6.142, 5.813], [2.283, 10.496, 5.497], [5.363, 0.184, 10.019], [1.026, 4.972, 11.183], [1.904, 2.545, 10.279], [4.991, 6.648, 9.739], [9.384, 10.019, 6.458], [2.674, 8.983, 6.011], [4.204, 9.258, 6.588], [2.622, 1.268, 6.481], [8.585, 3.684, 6.494], [8.774, 4.814, 7.675], [2.877, 6.382, 7.4], [2.418, 1.063, 9.725], [6.706, 0.15, 6.262], [2.934, 7.616, 5.129], [1.292, 8.655, 6.842], [1.793, 10.364, 10.642], [8.154, 0.487, 6.989], [1.854, 2.555, 5.902], [8.487, 9.034, 10.708], [3.144, 4.747, 9.569], [2.699, 2.417, 16.057], [8.323, 2.936, 12.411], [9.471, 7.399, 7.061], [6.459, 1.246, 14.432], [7.084, 4.106, 5.904], [6.9, 7.186, 11.468], [2.266, 3.955, 10.94], [5.495, 4.134, 10.663], [4.459, 7.243, 12.21], [10.009, 3.853, 5.648], [5.543, 4.683, 8.051], [0.238, 9.807, 12.852], [9.519, 6.572, 11.177], [8.254, 7.435, 10.657], [9.228, 3.353, 19.438], [1.478, 9.347, 11.889], [2.164, 1.002, 8.041], [5.404, 7.624, 11.004], [2.068, 5.464, 8.464], [8.598, 4.965, 14.704], [3.975, 1.055, 10.124], [3.699, 0.869, 17.945], [8.352, 6.4, 7.693], [6.032, 5.204, 6.577], [10.206, 9.215, 8.834], [8.651, 3.306, 23.418], [1.145, 10.166, 22.799], [9.31, 1.745, 21.495], [3.613, 4.788, 14.847], [7.204, 2.639, 15.028], [6.489, 1.424, 21.249], [2.587, 8.566, 23.248], [9.454, 5.141, 21.497], [4.276, 3.337, 20.309], [8.028, 8.868, 19.601], [9.229, 8.65, 25.063], [5.321, 3.456, 22.272], [1.176, 1.571, 24.724], [2.356, 1.53, 23.061], [5.335, 10.024, 17.321], [4.28, 5.651, 21.901], [2.385, 4.305, 16.381], [3.405, 3.348, 23.214], [7.962, 1.387, 23.214], [-0.058, 0.076, 21.095], [6.976, 4.388, 21.401], [6.086, 4.722, 23.959], [5.247, 10.43, 22.126], [6.642, 3.973, 18.749], [9.042, 7.0, 23.177], [6.488, 7.713, 24.989], [5.213, 6.586, 24.038], [9.232, 0.264, 19.302], [9.156, 10.141, 22.923], [0.78, 3.522, 22.925], [1.256, 8.618, 24.878], [6.043, 2.152, 23.478], [3.776, 1.224, 21.413], [-0.098, 6.892, 24.638], [0.999, 6.782, 22.939], [1.298, 1.77, 21.226], [5.435, 7.425, 20.992], [1.37, 7.322, 19.024], [1.168, 4.997, 24.947], [9.668, 1.291, 17.412], [-0.109, 1.897, 13.736], [7.654, 1.904, 17.632], [8.041, 5.117, 19.777], [7.102, 6.991, 19.757], [7.995, 5.21, 23.179], [1.676, 5.187, 21.135], [0.192, 3.523, 20.874], [2.642, 6.585, 16.504], [0.417, 6.913, 20.92], [2.299, 5.143, 23.239], [-0.213, 3.354, 24.619], [9.118, 8.237, 17.912], [7.658, 8.509, 23.584], [9.171, 1.389, 24.906], [2.828, 8.668, 19.471], [9.53, 3.003, 16.27], [5.947, 5.206, 16.244], [6.655, 10.303, 23.582], [2.796, 1.715, 19.747], [9.192, 5.18, 24.959], [2.222, 8.04, 21.336], [4.672, 8.358, 22.801], [6.679, 6.831, 22.576], [4.199, 6.795, 19.416], [3.217, 6.733, 24.299], [3.583, -0.01, 23.486], [1.778, 3.452, 19.414], [6.95, 9.048, 21.348], [3.316, 4.942, 19.841], [6.693, 10.058, 18.687], [1.163, 4.348, 14.284], [-0.037, 10.239, 24.512], [0.567, 9.569, 14.96], [3.649, 4.703, 17.832], [1.16, 1.345, 17.817], [-0.235, 6.764, 17.411], [5.997, 8.045, 16.83], [7.714, 1.848, 19.754], [7.282, 3.863, 16.818], [7.589, 0.318, 13.734], [2.247, 10.293, 15.849], [4.222, 7.795, 14.764], [1.746, 10.292, 19.847], [5.769, 0.468, 15.681], [3.068, 4.04, 12.314], [0.183, 7.662, 15.676], [3.742, 8.757, 17.617], [9.501, 3.472, 14.187], [6.54, 0.997, 10.702], [6.325, 2.699, 11.838], [5.374, 1.834, 13.389], [2.338, 6.481, 13.302], [-0.698, 8.623, 20.746], [9.022, 0.765, 12.417], [8.374, 5.421, 17.534], [4.551, 9.238, 20.427], [4.466, 6.887, 16.712], [9.832, 6.09, 19.38]]}, "run_times": ["melt and quench of 2 cells with the learned potential PET-MAD, 64 runs (170 atoms): 2,720 to 5,560 s each on 4 vCPUs (AMD EPYC, Intel Xeon).", "r²SCAN relaxation, 128 runs (170 atoms): 458 to 3,159 s each on 16 vCPUs (AMD EPYC, Intel Xeon).", "HSE06 single point, 4 runs (170 atoms): 828 to 1,350 s each on 16 vCPUs (AMD EPYC, Intel Xeon)."]}